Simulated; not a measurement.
{"formula": "La7Pt3", "space_group": "P6_3mc", "property": "surface energy and work function", "of": {"face": "(0 0 0 1)", "terminations": ["half a plane of La, with 3 La at 0.19 Å beneath it as cut", "half a plane of La, with 3 Pt at 1.53 Å beneath it as cut"]}, "method": {"name": "r²SCAN on a slab", "program": "dft", "known_error": "In our r²SCAN tests, work functions were 0.2 eV too low on average and up to 0.7 (37 faces of 16 crystals), and five elements' mean surface energies within 21% of measurement; compounds' are untested."}, "notes": ["The surface stress is rough: in our test on one face of a metal, it went from 0.8 to 1.9 N/m with the mesh and the thickness.", "The cut leaves half of one plane on each side, and a face that ends in a whole plane can have very different values.", "The cut breaks 21.0 La–La (3.56 to 4.01 Å) and 14.6 La–Pt (3.02 to 3.81 Å) bonds per nm², for the two new faces together.", "The slab's two sides differ, so its energy and stress are their means, and any pair of numbers is in the order of the terminations.", "The slab is bare and stoichiometric. A learned potential (PET-OMat) chose its cut and starting positions, from which r²SCAN relaxed it, with its middle held. A reconstruction may have been missed, and no other thickness was tried.", "The values leave out spin–orbit coupling."], "structure": {"cell": {"a": 10.347, "c": 6.618}, "sites": [["La", "2b", "1/3", "2/3", 0], ["La", "6c", 0.1265, 0.8735, 0.2189], ["La", "6c", 0.4636, 0.5364, 0.5283], ["Pt", "6c", 0.1883, 0.8117, 0.769]], "relaxed_in": "r²SCAN", "starting_structure": "a calculated one from the Materials Project", "slab": {"atoms": 80, "thickness_A": 13.2, "surface_cell": {"a": 10.35, "b": 17.92, "gamma": 90.0}}}, "values": {"mean_surface_energy_J_per_m2": 0.87, "work_function_eV": [2.59, 2.85], "mean_tensile_surface_stress_averaged_over_directions_N_per_m": 0.2, "outer_atoms_move_out_from_slab_middle_A": [{"La": -0.55}, {"La": -0.27}]}, "ground_state": {"method": "r²SCAN", "program": "dft", "energy_above_hull_meV_per_atom": 0, "magnetic_order": "none"}, "notes_on_the_results": {"notes": ["Another cut of this face gives 0.9 J/m², as the mean of its two sides."]}, "run_times": {"this_property": ["The learned potential PET-OMat, first guess at the structure, which DFT may not use (20 atoms): 8 s on 4 vCPUs (AMD EPYC).", "The learned potential PET-OMat, screening and relaxations of candidate slabs, 3 runs (at most 112 atoms): from 2.0 min (1 face) to 3.8 min (11 faces) on 16 vCPUs (AMD EPYC), summing to 8.7 min.", "r²SCAN relaxation in a fixed cell, 5 runs (cell with vacuum): from 69 s (40 atoms, 16 k-points, 6 steps) to 8.3 min (80 atoms, 12 k-points, 6 steps) on 16 vCPUs (AMD EPYC), summing to 18 min.", "r²SCAN single point, 9 runs: from 56 s (20 atoms, 360 k-points) to 8.7 min (80 atoms, 24 k-points, cell with vacuum) on 16 vCPUs (AMD EPYC), summing to 24 min.", "Together these used 14 vCPU-hours.", "These runs were for 5 cuts of its faces together."]}}